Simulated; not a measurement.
{"material": "amorphous Al₇₀Si₃₀ oxynitride with 39% N", "nominal_atomic_percent": {"Al": 29.4, "N": 22.62, "O": 35.38, "Si": 12.6}, "how_its_cells_were_made": "The learned potential PET-MAD-S 1.6 cooled 6 melts of about 100 atoms (starting temperature 3800 to 4200 K) at 83 to 91 K/ps, with its pressure corrected to DFT's, to 45% of their starting temperature, and then to 300 K in a few ps. VASP, in r²SCAN+rVV10 without spin, then relaxed each glass's atoms and volume at 0 K. Springs kept the hot anions from pairing. So fast a quench leaves more disorder than a real glass has, and the composition may really crystallise or unmix.", "cells": 6, "density": {"method": "The volume that VASP's r²SCAN+rVV10 gave after the learned potential's quench.", "known_error": "It was 4% from the measured density (root mean square) in 45 oxide glasses and dense films.", "g_per_cm3": 3.06}, "thermal_conductivity": {"method": "Calculated by the harmonic theory of Allen and Feldman, in r²SCAN+rVV10 without spin, by our plane-wave PAW DFT code. That relaxed each cell's atoms again at its volume, to 0.003 eV/Å, and found its force constants by perturbation theory, at 500 eV and Γ. They were interpolated to 4×4×4 wavevectors, with the long-ranged forces of the Born charges. A mode's diffusivity sums its couplings to the others by the heat flux, and we gave that sum's delta function a Gaussian's standard deviation of 1.6 meV, which is four spacings of the lower half of the modes. The modes have Bose–Einstein statistics, and the structure is frozen at every temperature. Anharmonicity, the long free paths of sound waves, any electrons' heat and a film's interfaces are left out.", "known_error": "It usually reads low, and it failed its check on films. For about 55 bulk oxide glasses at room temperature, it gave a median 0.8 of the measured value, and 0.65 to 1.1 for eight in ten. About a quarter of those were measured as diffusivities, which we multiplied by our own heat capacities. For 19 oxide and nitride films the median was 0.8 too, but that range was 0.5 to 1.6, and it predicted the changes between one laboratory's films no better than assuming none. In–Zn and In–Ga–Zn oxides read 0.45 to 0.75, and no oxide of Hf or Zr could be checked. Other temperatures are nearly unchecked, and the cold values can be much lower still, as Si₃N₄'s was at 100 K.", "numerical_tests": "In tests on three to fourteen oxide cells each, other k-points, a higher cutoff or HSE06 moved the value at 300 K by under 2%. Twice the atoms moved Al₂O₃'s by 2%, and SiO₂'s by −1 ± 8%. VASP's force constants, with our own sum, agreed within 3% in two cells.", "cautions": ["Some of these results are doubtful; see the notes after them."], "at_300_k_w_per_m_k": 1.41, "its_standard_error_over_the_cells": 0.03, "by_cell_at_300_k_w_per_m_k": {"1": 1.38, "2": 1.3, "3": 1.4, "4": 1.45, "5": 1.45, "6": 1.47}, "thermal_diffusivity_at_300_k_mm2_per_s": 0.611, "by_temperature_w_per_m_k": {"100 K": 0.528, "150 K": 0.847, "200 K": 1.09, "250 K": 1.27, "300 K": 1.41, "400 K": 1.58, "500 K": 1.69, "600 K": 1.75}, "notes_on_the_results": {"cautions": ["In cells 1, 2, 3 and 6, halving or doubling the Gaussian changes the value at 100 K by 13 to 17%."]}}, "minimum_thermal_conductivity": {"method": "Cahill and Pohl's formula, for comparison, with the speeds of sound from Voigt's averages of VASP's r²SCAN+rVV10 elastic constants. For those a learned potential proposed how the ions follow a strain.", "known_error": "For about 75 oxides and nitrides, the value at 300 K was a median 1.0 times the measured one, and 0.7 to 1.6 for eight in ten. Such cells' Young's moduli average about a fifth under the measured ones, so the speeds are probably a tenth low.", "longitudinal_and_transverse_speeds_km_per_s": [8.76, 4.88], "at_300_k_w_per_m_k": 1.5, "at_high_temperature_w_per_m_k": 2.1}, "thermodynamics": {"method": "Our harmonic sums over the same r²SCAN+rVV10 modes of our DFT code, at constant volume.", "known_error": "They weren't checked against measurements. They leave out anharmonicity, expansion, the glass transition and the configurational entropy.", "heat_capacity_j_per_g_k": {"100 K": 0.202, "150 K": 0.37, "200 K": 0.521, "250 K": 0.649, "300 K": 0.753, "400 K": 0.902, "500 K": 0.995, "600 K": 1.06}, "vibrational_entropy_at_300_k_j_per_k_and_mole_of_atoms": 12.1, "zero_point_energy_mev_per_atom": 97.7}, "vibrations": {"method": "Our sums over the same harmonic r²SCAN+rVV10 modes and Allen–Feldman diffusivities of our DFT code, with the cells pooled. A participation ratio is 1 where all atoms share a mode's energy equally.", "known_error": "They weren't checked against measurements. In four cells of various glasses, VASP's wavenumbers agreed within about 5 cm⁻¹ (root mean square). So small a cell describes the lowest band poorly, and overstates a localised mode's participation ratio.", "columns": ["per cent of the modes", "their mean diffusivity in mm²/s", "per cent of the conductivity at 300 K", "their mean participation ratio at Γ", "per cent of the infrared intensity at Γ, by the Born charges of every cell"], "by_wavenumber_per_cm": {"0 to 100": [1.5, 1.95, 7.7, 0.3, 0.2], "100 to 200": [9.3, 0.859, 20.4, 0.46, 1.6], "200 to 300": [13.9, 0.712, 23.4, 0.48, 3.3], "300 to 400": [14.2, 0.649, 19.7, 0.48, 6.2], "400 to 500": [12.0, 0.546, 12.0, 0.47, 8.6], "500 to 600": [11.0, 0.45, 7.7, 0.43, 11.0], "600 to 700": [10.5, 0.32, 4.3, 0.36, 17.3], "700 to 800": [8.9, 0.245, 2.2, 0.27, 18.1], "800 to 900": [7.4, 0.227, 1.3, 0.21, 15.1], "900 to 1000": [6.2, 0.225, 0.8, 0.15, 9.5], "1000 to 1100": [3.8, 0.215, 0.4, 0.09, 7.2], "1100 to 1200": [1.0, 0.166, 0.1, 0.04, 1.5], "1200 to 1300": [0.2, 0.026, 0.0, 0.02, 0.4]}}, "dielectric_response": {"method": "Perturbation theory in r²SCAN+rVV10 by our DFT code, on a shifted 2×2×2 mesh, with the ions' part from the harmonic modes at Γ. One soft mode can dominate that part in a cell, so these are medians over every cell.", "known_error": "These weren't themselves checked against measurements. In 356 oxide cells both constants were a median 2% above those of a method in VASP, whose static constant erred by about 25% against measured oxides. That one was 1.6 to 1.8 times too high for five of nine films with much La or Zr, and only 0.4 to 0.6 of the four highest measured constants, those of Nb₂O₅, SrTa₂O₆, LaLuO₃ and a bismuth borate.", "electronic_dielectric_constant": 3.31, "static_dielectric_constant": 8.86, "mean_born_charges_e": {"Al": 2.77, "N": -2.25, "O": -1.96, "Si": 3.09}}, "run_times": ["r²SCAN+rVV10 relaxation, perturbation theory with a field and Allen–Feldman sums in our DFT code, 6 runs (100 atoms): 325 to 417 s each on 16 vCPUs (AMD EPYC)."]}